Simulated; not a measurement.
{"formula": "Sc3Pd2Au2", "space_group": "C2/m", "property": "Bader charges", "method": {"name": "r²SCAN, with Bader's analysis of the density", "program": "our DFT code", "known_error": "In our tests on over 100 crystals, our DFT code's and VASP's mean charges of an element differed by 0.01 e in the median, and by about 0.3 e at most, in perchlorates, where our DFT code's match a calculation with all the electrons."}, "notes": ["A Bader charge is not an oxidation state: in a salt it's usually smaller, and in an alloy it also counts how the atoms share the space.", "Our own script averages the atoms' charges, and gives any maximum of the density on a bond between two like atoms of a non-metal or metalloid to those atoms.", "Electrons between the atoms, as in an electride, count as an atom's unless the density has a maximum there.", "The values leave out spin–orbit coupling."], "values": {"mean_charges_e": {"Sc": 1.6, "Pd": -1.02, "Au": -1.37}, "mean_basin_volumes_Å3": {"Sc": 10.9, "Pd": 21.7, "Au": 25.2}}, "structure": {"cell": {"a": 9.024, "b": 4.275, "c": 6.694, "beta": 101.57}, "sites": [["Sc", "2a", 0, 0, 0], ["Sc", "4i", 0.3941, 0, 0.2996], ["Pd", "4i", 0.1316, 0, 0.4264], ["Au", "4i", 0.3081, 0, 0.864]], "relaxed_in": "r²SCAN", "starting_structure": "a calculated one from the Alexandria database"}, "ground_state": {"method": "r²SCAN", "program": "our DFT code", "energy_above_hull_meV_per_atom": 93, "magnetic_order": "none"}, "run_times": {"this_property": ["Our DFT code, r²SCAN single point with Bader charges (7 atoms, 784 k-points): 12 s on 16 vCPUs (Intel Xeon)."]}}